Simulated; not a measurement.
{"formula": "Sc2Ti4Si3N3", "space_group": "C2/c", "property": "Bader charges", "method": {"name": "r²SCAN, with Bader's analysis of the density", "program": "our DFT code", "known_error": "In our tests on over 100 crystals, our DFT code's and VASP's mean charges of an element differed by 0.01 e in the median, and by about 0.3 e at most, in perchlorates, where our DFT code's match a calculation with all the electrons."}, "notes": ["A Bader charge is not an oxidation state: in a salt it's usually smaller, and in an alloy it also counts how the atoms share the space.", "Our own script averages the atoms' charges, and gives any maximum of the density on a bond between two like atoms of a non-metal or metalloid to those atoms.", "Electrons between the atoms, as in an electride, count as an atom's unless the density has a maximum there."], "structure": {"cell": {"a": 9.176, "b": 5.296, "c": 13.265, "beta": 103.67}, "sites": [["Sc", "8f", 0.045, 0.0814, 0.8945], ["Ti", "8f", 0.1121, 0.4125, 0.0852], ["Ti", "8f", 0.223, 0.4188, 0.415], ["Si", "4e", 0, 0.485, 0.25], ["Si", "8f", 0.2152, 0.131, 0.251], ["N", "4c", 0.25, 0.25, 0], ["N", "8f", 0.0839, 0.2512, 0.4999]], "relaxed_in": "r²SCAN", "starting_structure": "a calculated one from the Open Quantum Materials Database"}, "values": {"mean_charges_e": {"Sc": 1.6, "Ti": 1.5, "Si": -1.18, "N": -1.89}, "mean_basin_volumes_Å3": {"Sc": 10.3, "Ti": 9.2, "Si": 21.1, "N": 12.0}}, "ground_state": {"method": "r²SCAN", "program": "our DFT code", "energy_above_hull_meV_per_atom": 111, "magnetic_order": "none"}, "run_times": {"this_property": ["Our DFT code, r²SCAN single point with Bader charges (24 atoms, 300 k-points): 34 s on 16 vCPUs (Intel Xeon)."]}}